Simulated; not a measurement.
{"formula": "NiB", "space_group": "Cmcm", "property": "relaxed structure and ground state", "method": {"name": "r²SCAN+D4", "program": "dft", "in_general": "The crystal is relaxed with density functional theory in a plane-wave PAW code, using r²SCAN+D4, with spin. That is r²SCAN, a meta-GGA functional, with the D4 correction for dispersion forces. DFT starts from a learned potential's guess (PET-MAD or PET-OMat) where that lies near the starting structure, and from the starting structure too where the guess goes far. A few collinear magnetic orders are tried wherever a moment survives, and the relaxation keeps the starting symmetry unless such an order lowers it. All this is at 0 K, for perfectly ordered crystals, without zero-point energy, spin–orbit coupling or a Hubbard U. D4 adds an attraction between pairs of atoms, whose strength goes by their elements, their numbers of neighbours and their estimated charges, and a term for triples. For many elements the pairs' strength can change abruptly with the number of neighbours, which put steps of up to 40 meV per atom in the energies of their measured crystals as we scaled the cells. Such steps turned up with Be, Na, Mg, K, Ca, Cr, Mn, Fe, Co, Ni, Rb, Sr, Tc, Ru, Pd, In, Sn, Cs, Ba, Eu, Re, Os, Tl and Pb, though seldom with some of them. Smaller ones, of up to about 7 meV per atom, also turned up with some of the other elements, most often Mo and W."}, "notes": ["The dispersion term of r²SCAN+D4 can change abruptly with an atom's number of neighbours. As we scaled measured crystals' cells, this put steps of up to 12 meV per atom in the energies of some with Ni. We didn't check this crystal or its elements' references for such a step. One could make its cell and energy wrong."], "structure": {"cell": {"a": 2.903, "b": 7.289, "c": 2.955}, "sites": [["Ni", "4c", 0, 0.1467, 0.25], ["B", "4c", 0, 0.4318, 0.25]], "relaxed_in": "r²SCAN+D4", "starting_structure": "a measured one from the Crystallography Open Database", "before_relaxation": {"space_group": "Cmcm", "cell": {"a": 2.925, "b": 7.396, "c": 2.966}, "sites": [["Ni", "4c", 0, 0.146, 0.25], ["B", "4c", 0, 0.44, 0.25]]}}, "values": {"volume_Å3_per_atom": 7.82, "density_g_per_cm3": 7.38, "formation_energy_eV_per_atom": -0.273, "band_gap_eV": 0.0, "magnetic_order": "none"}, "measured": ["Measured at an unlisted temperature: a = 2.925 Å, b = 7.396 Å and c = 2.966 Å (Wyckoff, Crystal Structures, volume 1, 1963; COD 9008947). The relaxed volume is 2.5% smaller. In the measured cell, the relaxed fractional coordinates put every atom within 0.07 Å of its measured place."], "notes_on_the_results": {"notes": ["Relaxed NiB: space group Cmcm, 4 atoms in the primitive cell, 7.82 Å³ per atom, 7.38 g/cm³", "Neighbours: Ni has 7 B (1 at 2.08, 2 at 2.14 and 4 at 2.15 Å) and 6 Ni (4 at 2.56 and 2 at 2.60 Å). B has 2 B at 1.78 Å (112° apart) and 7 Ni (1 at 2.08, 2 at 2.14 and 4 at 2.15 Å).", "Formation energy: −0.273 eV per atom, from ferromagnetic fcc Ni (space group Fm-3m) and α-rhombohedral B (space group R-3m).", "Magnetism: no moments. No lower state came from starting with parallel spins.", "Band gap (r²SCAN+D4): none, so it is a metal. The density of states at the Fermi level, averaged over about 0.1 eV, is 0.26 per eV per atom."]}, "run_times": {"this_calculation": ["r²SCAN+D4 single point, 4 runs (4 atoms): from 9 s (972 k-points, light settings) to 14 s (972 k-points, spin-polarised, light settings) on 4 vCPUs (AMD EPYC), summing to 45 s.", "r²SCAN+D4 relaxation (4 atoms, 1,200 k-points, 7 steps): 26 s on 4 vCPUs (AMD EPYC).", "r²SCAN+D4 relaxation (4 atoms, 6,600 k-points, 10 steps): 12 s on 16 vCPUs (AMD EPYC).", "r²SCAN+D4 single point with band energies (4 atoms, 1,440 k-points, bands at 1,042 k-points): 10 s on 4 vCPUs (AMD EPYC).", "Together these used 8.6 vCPU-minutes."]}}